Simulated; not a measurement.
{"formula": "CsSnCl3", "space_group": "Pm-3m", "property": "relaxed structure and ground state", "method": {"name": "BLYP", "program": "dft", "in_general": "The crystal is relaxed with density functional theory in a plane-wave PAW code, using BLYP, a GGA functional, with spin. DFT starts from a learned potential's guess (PET-MAD or PET-OMat) where that lies near the starting structure, and from the starting structure too where the guess goes far. A few collinear magnetic orders are tried wherever a moment survives, and the relaxation keeps the starting symmetry unless such an order lowers it. All this is at 0 K, for perfectly ordered crystals, without zero-point energy, spin–orbit coupling, a Hubbard U or long-range dispersion forces."}, "values": {"volume_Å3_per_atom": 37.98, "density_g_per_cm3": 3.13, "formation_energy_eV_per_atom": -1.52, "band_gap_eV": 1.42, "least_direct_gap_eV": 1.42, "magnetic_order": "none"}, "structure": {"cell": {"a": 5.748}, "sites": [["Cs", "1a", 0, 0, 0], ["Sn", "1b", 0.5, 0.5, 0.5], ["Cl", "3c", 0, 0.5, 0.5]], "relaxed_in": "BLYP", "starting_structure": "a calculated one from the Materials Project", "before_relaxation": {"space_group": "Pm-3m", "cell": {"a": 5.565}, "sites": [["Cs", "1a", 0, 0, 0], ["Sn", "1b", 0.5, 0.5, 0.5], ["Cl", "3c", 0, 0.5, 0.5]]}}, "notes_on_the_results": {"notes": ["Relaxed CsSnCl₃: space group Pm-3m, 5 atoms in the primitive cell, 37.98 Å³ per atom, 3.13 g/cm³", "Neighbours: Cs has 12 Cl at 4.06 Å [CsCl₁₂ cuboctahedron]. Sn has 6 Cl at 2.87 Å [SnCl₆ octahedron]. Cl has 2 Sn at 2.87 Å (180° apart) and 4 Cs at 4.06 Å.", "Formation energy: −1.520 eV per atom, from bcc Cs (space group Im-3m), grey Sn (space group Fd-3m) and Cl₂ molecules.", "Magnetism: no moments survive from a start with parallel spins.", "Band gap (BLYP): 1.42 eV, direct, at R."]}, "run_times": {"this_calculation": ["BLYP single point (5 atoms, 54 k-points, spin-polarised): 6 s on 4 vCPUs (Intel Xeon).", "BLYP relaxation, 2 runs (5 atoms): 7 s (108 k-points, 5 steps) and 11 s (256 k-points, 3 steps) on 4 vCPUs (Intel Xeon).", "BLYP single point with band energies, 2 runs (5 atoms, 54 k-points): 4 s (bands at 14 k-points) and 10 s (bands at 36 k-points) on 4 vCPUs (Intel Xeon).", "Together these used 2.5 vCPU-minutes."]}}